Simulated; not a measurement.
{"formula": "Ra2MnBr6", "space_group": "P2_1/c", "property": "magnetic ground state among collinear orders", "method": {"name": "r²SCAN+U+rVV10 (U = 1.7 eV on Mn)", "program": "dft", "known_error": "On oxides and halides with a U in our tests, it told rightly whether a magnet has a net moment or is an antiferromagnet in 158 of 184, missed measured ordered moments by 0.3 μB on average, and gave an order to 10 of 11 that really have none."}, "notes": ["The moments are spins alone, and a site's is that within a sphere whose radius is about 0.4 of its atom's shortest bond.", "The values with spin–orbit coupling rest on a further run, with no atom moved and the spins started along c. All the others leave it out.", "Nearly all the compounds of Ra from which the hull is built are copies of like elements' compounds, so a missing competing phase is likelier than usual.", "In our tests on five chlorides and bromides, the gap in r²SCAN with a U was up to 1.5 eV too narrow."], "caution": "Some of these results are doubtful; see the notes after them.", "structure": {"cell": {"a": 7.03, "b": 8.354, "c": 12.628, "beta": 125.24}, "sites": [["Ra", "4e", 0.1992, 0.0994, 0.7423], ["Mn", "2a", 0, 0, 0], ["Br", "4e", 0.1253, 0.2082, 0.4567], ["Br", "4e", 0.2788, 0.6696, 0.4589], ["Br", "4e", 0.3328, 0.0138, 0.2528]], "relaxed_in": "r²SCAN+U+rVV10 (U = 1.7 eV on Mn)", "starting_structure": "a guess, made by putting other elements into another crystal's structure, with its cell estimated from like compounds, by learned potentials and a fit to DFT's volumes"}, "values": {"magnetic_order": "antiferromagnetic", "kind_of_order_is_decided_in_this_method": true, "net_moment_μB_per_formula_unit": 0.0, "site_moments_μB": {"Mn": [4.54, -4.54]}, "with_spin_orbit": {"sizes_of_spin_moments_μB": {"Mn": 4.54}}, "without_it_on_the_same_k_points": {"sizes_of_spin_moments_μB": {"Mn": 4.54}}, "list_of_orders": [{"order": "the ground state's order (spins opposed in none of the Mn–Mn pairs at 7.03 Å and all at 7.45 Å)", "energy_meV_per_magnetic_atom": -0.9}, {"order": "spins opposed in none of the Mn–Mn pairs at 7.03 Å and half at 7.45 Å", "energy_meV_per_magnetic_atom": -0.5}, {"order": "spins opposed in all of the Mn–Mn pairs at 7.03 Å and half at 7.45 Å", "energy_meV_per_magnetic_atom": -0.5}, {"order": "spins opposed in all of the Mn–Mn pairs at 7.03 Å and none at 7.45 Å", "energy_meV_per_magnetic_atom": -0.5}, {"order": "parallel spins", "energy_meV_per_magnetic_atom": 0}]}, "ground_state": {"method": "r²SCAN+U+rVV10", "program": "dft", "energy_above_hull_meV_per_atom": 6}, "notes_on_the_results": {"notes": ["By their coarse meshes of k-points, the list's energies can be several meV off.", "Spins are parallel out to 7.03 Å, and opposed in all of the Mn–Mn pairs at 7.45 Å and in all at 7.57 Å. The spins form alternating (001) layers, 5.2 Å apart. With its spins parallel, the net moment is 5.00 μB per formula unit, which counts the spin outside the spheres too. The spins lie 7.0 Å or more apart and hardly couple, so they would be paramagnetic at all but the lowest temperatures.", "This is the lowest state found from 11 collinear starts. The list's distances and energies, per Mn, are from rougher runs with fewer k-points, on the structure relaxed from parallel spins. With the full k-points, and relaxed only where that promised a gain, this state lies 0.9 meV per Mn below parallel spins. Relaxing this order promised next to no gain, so its structure is the one to which the parallel start relaxed. The list leaves out further states, from −0.5 up."]}}